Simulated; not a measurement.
{"formula": "Zn3InAlO6", "space_group": "R3m", "property": "surface energy and band edges", "of": {"face": "(1 0 -1 1)", "terminations": ["O, with Zn at 0.13 Å and O at 0.35 Å beneath it as cut", "O, with Zn at 0.13 Å, O at 0.30 Å, Zn at 0.48 Å, O at 0.61 Å and In at 0.86 Å beneath it as cut"]}, "method": {"name": "r²SCAN on a slab", "program": "dft"}, "notes": ["The slab's two sides differ, so its energy and stress are their means, and any pair of numbers is in the order of the terminations.", "The slab is bare and stoichiometric. A learned potential (PET-OMat) chose its cut.", "The remaining notes are on the crystal's structure and ground state.", "The gap of an oxide of Zn, Cd, In or tetravalent Sn in r²SCAN is often half the real one."], "caution": "Some of these results are doubtful; see the notes after them.", "structure": {"cell": {"a": 3.249, "c": 41.285}, "sites": [["Zn", "3a", 0, 0, 0], ["Zn", "3a", 0, 0, 0.1222], ["Zn", "3a", 0, 0, 0.5184], ["In", "3a", 0, 0, 0.2592], ["Al", "3a", 0, 0, 0.3944], ["O", "3a", 0, 0, 0.0612], ["O", "3a", 0, 0, 0.1699], ["O", "3a", 0, 0, 0.349], ["O", "3a", 0, 0, 0.44], ["O", "3a", 0, 0, 0.5659], ["O", "3a", 0, 0, 0.9527]], "relaxed_in": "r²SCAN", "starting_structure": "a calculated one, made by putting other elements into a structure from the Materials Project or the Crystallography Open Database and relaxing it with the learned potential PET-OMat", "slab": {"atoms": 66, "thickness_A": 16.8, "surface_cell": {"a": 3.25, "b": 13.89, "gamma": 96.7}}}, "values": {"mean_surface_energy_J_per_m2": null, "ionisation_energy_eV": null, "electron_affinity_eV": null}, "ground_state": {"method": "r²SCAN", "program": "dft", "energy_above_hull_meV_per_atom": 33, "magnetic_order": "none"}, "notes_on_the_results": {"notes": ["As cut, the slab has an electric field inside, from a polar cut or from charge that passes between its sides, and it wasn't relaxed. Another termination of this face needn't have one. Such a field tilts a slab's levels, and makes its energy depend on its thickness. So its figures are unreliable, and none is given as a value.", "The cut breaks 6.7 Zn–O (1.98 Å), 4.5 In–O (2.17 to 2.18 Å) and 2.2 Al–O (1.88 Å) bonds per nm², for the two new faces together."], "on_the_method": {"known_error": "None applies, since it gives no value."}}, "run_times": {"this_property": ["The learned potential PET-OMat, first guess at the structure, which DFT may not use (11 atoms): 17 s on 4 vCPUs (AMD EPYC).", "The learned potential PET-OMat, screening and relaxations of candidate slabs, 5 runs (at most 128 atoms): from 93 s (1 face) to 5.0 min (13 faces) on 16 vCPUs, summing to 15 min.", "r²SCAN single point, 20 runs: from 23 s (77 atoms, 3 k-points, cell with vacuum) to 9.6 min (132 atoms, 36 k-points, cell with vacuum) on 16 vCPUs, summing to 54 min.", "r²SCAN single point, 5 runs: from 11 s (11 atoms, 126 k-points) to 36 s (22 atoms, 72 k-points) on 4 vCPUs (Intel Xeon), summing to 1.9 min.", "r²SCAN relaxation in a fixed cell, 2 runs (6 k-points, cell with vacuum): 51 s (77 atoms, 6 steps) and 2.3 min (121 atoms, 5 steps) on 16 vCPUs (Intel Xeon).", "r²SCAN single point (11 atoms, 120 k-points): 17 s on 4 vCPUs (Intel Xeon 6975P-C).", "r²SCAN single point with band energies (121 atoms, 8 k-points, bands at 22 k-points, cell with vacuum): 1.7 min on 16 vCPUs (AMD EPYC).", "r²SCAN single point with band energies, 2 runs (11 atoms, bands at 1 k-point): 4 s (100 k-points) and 14 s (64 k-points) on 4 vCPUs (Intel Xeon).", "HSE06 single point with band energies (11 atoms, 100 k-points, bands at 1 k-point): 15 s on 16 vCPUs (AMD EPYC).", "HSE06 single point (77 atoms, 3 k-points, cell with vacuum): 86 s on 16 vCPUs (Intel Xeon).", "Together these used 20 vCPU-hours.", "These runs were for 7 cuts of its faces together."]}}